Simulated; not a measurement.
{"formula": "Na2CuAuTe2", "space_group": "P-6m2", "property": "electric field gradients and quadrupole couplings", "method": {"name": "r²SCAN+rVV10", "program": "dft", "known_error": "These runs use's own PAW data, which differ from the ground state's."}, "notes": ["The gradients are for atoms at rest. Vzz is the tensor's principal value of largest size. A coupling is the size of eQVzz/h, for the isotope's tabulated quadrupole moment Q (Stone, IAEA, INDC(NDS)-0833, 2021). A site's number counts its element's sites in the structure's order.", "Spin–orbit coupling is left out, which can move the gradients at and beside Au and Te. In our tests it moved some heavy elements' by next to nothing, and Bi's in Bi₂Se₃ by over half.", "The remaining notes are on the crystal's structure and ground state.", "The ground state's two gaps alone don't show whether spin–orbit coupling has inverted the bands.", "r²SCAN+rVV10 puts Cu's and Ag's filled d levels too high, so such a compound's gap is typically 0.6 to 1.1 eV too narrow, and can close."], "caution": "Some of these results are doubtful; see the notes after them.", "values": {"sites": {"Na": {"Vzz_1e21_V_per_m2": 0.08, "asymmetry": 0.0, "isotope": "23Na", "quadrupole_coupling_size_MHz": 0.211, "highest_NQR_line_MHz": 0.105}, "Cu": {"Vzz_1e21_V_per_m2": 5.87, "asymmetry": 0.0, "isotope": "63Cu", "quadrupole_coupling_size_MHz": 31.2, "highest_NQR_line_MHz": 15.6}, "Au": {"Vzz_1e21_V_per_m2": 39.6, "asymmetry": 0.0, "Vzz_axis": "along c", "isotope": "197Au", "quadrupole_coupling_size_MHz": 524, "highest_NQR_line_MHz": 262}, "Te1": {"Vzz_1e21_V_per_m2": -34.1, "asymmetry": 0.0}, "Te2": {"Vzz_1e21_V_per_m2": -21.4, "asymmetry": 0.0}}}, "structure": {"cell": {"a": 4.543, "c": 8.291}, "sites": [["Na", "2g", 0, 0, 0.2481], ["Cu", "1c", "1/3", "2/3", 0], ["Au", "1f", "2/3", "1/3", 0.5], ["Te", "1d", "1/3", "2/3", 0.5], ["Te", "1e", "2/3", "1/3", 0]], "relaxed_in": "r²SCAN+rVV10", "starting_structure": "a calculated one from the Open Quantum Materials Database"}, "ground_state": {"method": "r²SCAN+rVV10", "program": "dft", "energy_above_hull_meV_per_atom": 51, "magnetic_order": "none"}, "notes_on_the_results": {"notes": ["By Löwdin's projections in the DFT code, Au's d orbitals hold 9.79 electrons, and dxy + dx²−y² − (dxz + dyz)/2 − dz² is −0.06, with z along the axis of Vzz. These counts move charge from anions to cations, so they compare only between sites with like neighbours, and to about 0.03 electron. A positive imbalance makes Vzz more positive, but uneven p orbitals, which aren't counted, often outweigh it.", "The gradient at Au is less sure than the known error says. Those of linear gold(I) were 11 to 38% too small, and those of square-planar gold(III) up to 1.9 mm/s off, most of all where the measured one is near zero.", "At Na, Cu, Te1 and Te2, a coarser mesh of k-points may change the gradient by up to a quarter, or by 0.04 × 10²¹ V/m² where it is small."]}, "run_times": {"this_property": ["r²SCAN+rVV10 single point with electric field gradients (6 atoms, 3,240 k-points): 66 s on 4 vCPUs (Intel Xeon).", "r²SCAN+rVV10 single point with electric field gradients on a coarser k-mesh as a check (6 atoms, 1,568 k-points): 28 s on 4 vCPUs (Intel Xeon).", "r²SCAN+rVV10 single point (6 atoms, 726 k-points): 33 s on 4 vCPUs (Intel Xeon).", "Together these used 8.5 vCPU-minutes."]}}